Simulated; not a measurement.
{"formula": "ScTaAl2", "space_group": "Pmmm", "property": "relaxed structure and formation energy", "method": {"name": "r²SCAN", "program": "dft", "known_error": "On alloys and other crystals with few anions or none in our tests, it missed measured formation enthalpies by 0.05 eV per atom and volumes by 1.5% on average. Its competing phases and elements may have used any of our builds. Put on one zero, their energies agreed within 0.13 meV per atom in nine of ten, but about one magnetic run in fifty ended in another state."}, "notes": ["A learned potential took the relaxation's first steps, and DFT finished it. No distortion of lower symmetry was looked for, except any that an order of spins or orbitals brings, so the crystal may be unstable against one.", "The values with spin–orbit coupling rest on a further run, with no atom moved and the spins started along c. All the others leave it out.", "The hull is built from a list of measured and predicted phases of these elements, in the same method. Most of those were relaxed by a learned potential and then loosely by DFT, which in a few left the potential's cell as it was.", "In our tests the cohesive energies of 22 transition metals missed by 0.4 eV per atom on average, and a compound carries its elements' errors in proportion.", "The states at the Fermi level are averaged over about 0.1 eV.", "The formation energy is relative to hcp Sc (ferromagnetic in r²SCAN, unlike the real metal; the moments lower that metal by about 40 meV per Sc atom), bcc Ta and fcc Al.", "Our list of phases has no other structure of this formula, so none was compared.", "r²SCAN can give a metal moments that are too large, or that the real one lacks, and can choose the wrong order."], "caution": "Some of these results are doubtful; see the notes after them.", "structure": {"cell": {"a": 2.917, "b": 4.086, "c": 5.949}, "sites": [["Sc", "1a", 0, 0, 0], ["Ta", "1c", 0, 0, 0.5], ["Al", "2t", 0.5, 0.5, 0.2704]], "relaxed_in": "r²SCAN", "before_relaxation": {"source": "a calculated one from the Alexandria database", "space_group": "Pmmm", "cell": {"a": 2.941, "b": 4.082, "c": 5.952}, "sites": [["Sc", "1a", 0, 0, 0], ["Ta", "1c", 0, 0, 0.5], ["Al", "2t", 0.5, 0.5, 0.2695]]}}, "values": {"formation_energy_eV_per_atom": -0.336, "energy_above_hull_meV_per_atom": 96, "cohesive_energy_eV_per_atom": 5.13, "band_gap_eV": 0.0, "states_at_fermi_level_per_eV_per_atom": 0.51, "unenhanced_sommerfeld_coefficient_mJ_per_K2_per_mol_of_atoms": 1.2, "density_g_per_cm3": 6.56, "volume_Å3_per_atom": 17.72, "magnetic_order": "antiferromagnetic", "kind_of_order_is_decided_in_this_method": false, "net_moment_μB_per_formula_unit": 0.0, "formation_energy_with_spin_orbit_eV_per_atom": -0.337, "band_gap_with_spin_orbit_eV": 0.0, "states_at_fermi_level_with_spin_orbit_per_eV_per_atom": 0.52, "dimensions_of_bonding": 3, "is_polar": false, "nearest_neighbours_Å": {"Al–Al": 2.73, "Ta–Al": 2.86, "Sc–Sc": 2.92}, "neighbours": {"Sc": "2 Sc at 2.92 Å, 2 Ta at 2.97 Å and 8 Al at 2.98 Å [cuboctahedron]", "Ta": "8 Al at 2.86 Å, 2 Ta at 2.92 Å and 2 Sc at 2.97 Å [cuboctahedron]", "Al": "4 Al (1 at 2.73, 2 at 2.92 and 1 at 3.22 Å), 4 Ta at 2.86 Å and 4 Sc at 2.98 Å [cuboctahedron]"}, "lowest_mixture_of_other_formulas": [{"formula": "ScAl2", "space_group": "Fd-3m", "share_of_atoms": 0.375, "formation_energy_eV_per_atom": -0.53, "structure_is_from": "the Materials Project"}, {"formula": "Ta2Al", "space_group": "P4_2/mnm", "share_of_atoms": 0.375, "formation_energy_eV_per_atom": -0.302, "structure_is_from": "the Materials Project"}, {"formula": "ScAl", "space_group": "Pbam", "share_of_atoms": 0.25, "formation_energy_eV_per_atom": -0.479, "structure_is_from": "OQMD"}], "energy_above_that_mixture_meV_per_atom": 96}, "notes_on_the_results": {"notes": ["The magnetic order is undecided, since the lowest states are too close to rank with confidence."]}, "run_times": {"relaxation_and_ground_state": ["The learned potential PET-MAD, first guess at the structure, which DFT may not use (4 atoms): 17 s on 4 vCPUs (AMD EPYC).", "r²SCAN single point, 14 runs: from 8 s (4 atoms, 600 k-points, light settings) to 36 s (8 atoms, 300 k-points, spin-polarised, light settings) on 4 vCPUs (Intel Xeon), summing to 4.5 min.", "r²SCAN single point (8 atoms, 1,408 k-points, spin-polarised): 47 s on 16 vCPUs (Intel Xeon).", "r²SCAN relaxation, 3 runs (spin-polarised): from 11 s (4 atoms, 560 k-points, 6 steps) to 37 s (8 atoms, 1,408 k-points, 5 steps) on 16 vCPUs (Intel Xeon), summing to 69 s.", "r²SCAN single point with band energies (8 atoms, 1,408 k-points, bands at 276 k-points, spin-polarised): 40 s on 16 vCPUs (Intel Xeon).", "r²SCAN single point with density of states (8 atoms, 144 k-points, 1,152-point k-mesh for the density of states, spin-polarised): 20 s on 16 vCPUs (Intel Xeon).", "r²SCAN+SOC single point with density of states (8 atoms, 144 k-points, 1,152-point k-mesh for the density of states): 52 s on 16 vCPUs (Intel Xeon).", "Together these used 80 vCPU-minutes."]}}